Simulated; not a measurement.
{"formula": "YScAs", "space_group": "I4/mmm", "property": "Bader charges", "method": {"name": "r²SCAN, with Bader's analysis of the density", "program": "our DFT code", "known_error": "In our tests on over 100 crystals, our DFT code's and VASP's mean charges of an element differed by 0.01 e in the median, and by about 0.3 e at most, in perchlorates, where our DFT code's match a calculation with all the electrons."}, "notes": ["A Bader charge is not an oxidation state: in a salt it's usually smaller, and in an alloy it also counts how the atoms share the space.", "Our own script averages the atoms' charges, and gives any maximum of the density on a bond between two like atoms of a non-metal or metalloid to those atoms.", "Electrons between the atoms, as in an electride, count as an atom's unless the density has a maximum there.", "The remaining notes are on the crystal's structure and ground state.", "r²SCAN can give a metal moments that are too large, or that the real one lacks, and can choose the wrong order."], "caution": "Some of these results are doubtful; see the notes after them.", "structure": {"cell": {"a": 4.133, "c": 15.734}, "sites": [["Y", "4e", 0, 0, 0.1784], ["Sc", "4c", 0, 0.5, 0], ["As", "4e", 0, 0, 0.3711]], "relaxed_in": "r²SCAN", "starting_structure": "a calculated one from the Alexandria database"}, "values": {"mean_charges_e": {"Y": 1.46, "Sc": null, "As": -2.24}, "mean_basin_volumes_Å3": {"Y": 18.2, "Sc": 14.9, "As": 33.0}, "electrons_outside_the_atoms_per_formula_unit": null}, "ground_state": {"method": "r²SCAN", "program": "our DFT code", "energy_above_hull_meV_per_atom": 47, "magnetic_order": "ferromagnetic"}, "notes_on_the_results": {"notes": ["The density has maxima away from the nuclei, whose 0.15 electrons per formula unit belong to no atom.", "Some are so faint that a small change of the density could remove them. Sc has +0.93 e with them and about +0.78 without, so its charge is not settled.", "The remaining notes are on the crystal's structure and ground state.", "Another structure of this formula, one from Alexandria in space group P4/nmm, lies 19 meV per atom below the crystal."]}, "run_times": {"this_property": ["Our DFT code, r²SCAN single point with Bader charges (6 atoms, 784 k-points, spin-polarised): 48 s on 4 vCPUs (AMD EPYC)."]}}